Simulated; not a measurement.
{"material": "amorphous Bi₆₃Zr₂₀Ta₁₇ oxide", "family": "optical oxide films and glasses", "design": {"base": "Bi", "second": "Zr", "second_percent": 20, "third": "Ta", "third_percent": 17, "fourth": null, "fourth_percent": 0}, "nominal_atomic_percent": {"Bi": 22.74, "O": 63.9, "Ta": 6.14, "Zr": 7.22}, "method": "The learned potential PET-MAD-S 1.6 cooled 6 melts of about 97 atoms (starting temperature 3600 to 4300 K) at 79 to 94 K/ps, with its pressure corrected to DFT's, to 45% of their starting temperature, and then to 300 K in a few ps. r²SCAN+rVV10 then relaxed each glass's atoms and volume at 0 K. Springs kept the hot anions from pairing. So fast a quench leaves more disorder than a real glass has, and the composition may really crystallise or unmix. VASP then calculated the cells in r²SCAN+rVV10 at one k-point, without spin. A cell counts as relaxed if no force is over 0.15 eV/Å. A learned potential proposes how the ions follow a strain or a field, and directions in which it slides are pinned. That can leave one cell's modulus a fifth too high. The moduli are Voigt's averages, an upper bound. Neighbours are counted within 1.32 times the cation's usual distance to its three nearest anions, and their means are over the cations. The mean bond length averages each kind of bond's median. The formation energy is from the elements' crystals and molecules, whose runs had their own cutoff and k-meshes, with no correction. The electrons' responses are plain r²SCAN's. The spectrum is of independent electrons on a finer mesh, with the empty bands raised by HSE06's shift. Tauc's line is fitted where α is 30,000 to 200,000 per cm, and no gap is given where it ends well below the cells' lowest transitions. The index is at 633 nm, from ε∞ in a finite field, with that spectrum's dispersion.", "check_against_measurements": {"summary": "Against measurements on dense films and bulk glasses of oxides and oxynitrides, this method's mean error, and its root-mean-square error in a change, were: density 1% low and 5% (45 cases); Young's modulus 18% low and 21% (29 cases); index 1% high and 3% (34 cases); dielectric constant κ 3% low and 37% (76 cases); Tauc gap 13% low and 23% (31 cases, and 1 with no value). Over amorphous materials of all sorts, they were 1% high and 2% for 50 bond lengths, and 1% high and 13% for 53 coordination numbers. No formation energy or thermal conductivity was compared.", "properties": {"density": {"bar": "met", "least_change_taken_as_resolved": "12%"}, "Young's modulus": {"bar": "missed, with an error in a change of 21% (23% among films), against a bar of 11% and 64% for predicting no change", "least_change_taken_as_resolved": "26%"}, "refractive index": {"bar": "missed, with an error in a change of 4.1% among films, against a bar of 3.5% and 19% for predicting no change", "least_change_taken_as_resolved": "7%"}, "dielectric constant κ": {"bar": "missed, with an error in a change of 37% (45% among films), against a bar of 15% and 90% for predicting no change", "least_change_taken_as_resolved": "57%"}, "Tauc gap": {"bar": "missed, with an error in a change of 23%, against a bar of 9% and 39% for predicting no change", "least_change_taken_as_resolved": "26%"}, "mean bond length": {"bar": "missed, with an error in a change of 2.7% among films, against a bar of 2% and 22% for predicting no change", "least_change_taken_as_resolved": "4%"}, "mean coordination number": {"bar": "missed, with an error in a change of 13% (15% among films), against a bar of 10% and 69% for predicting no change", "least_change_taken_as_resolved": "17%"}}}, "density_g_per_cm3": {"mean": 8.085, "standard_error": 0.065, "cells": 6}, "youngs_modulus_gpa": {"mean": 68.821, "standard_error": 3.62, "cells": 6}, "mean_coordination": {"mean": 5.652, "standard_error": 0.064, "cells": 6}, "mean_bond_length_angstrom": {"mean": 2.207, "standard_error": 0.005, "cells": 6}, "formation_energy_ev_per_atom": {"mean": -2.207, "standard_error": 0.007, "cells": 6}, "reuss_lower_bound_on_youngs_modulus_gpa": 60.649, "neighbours": {"Bi": {"O": {"number": 5.477, "median_distance_angstrom": 2.305}}, "O": {"Bi": {"number": 1.944, "median_distance_angstrom": 2.305}, "Ta": {"number": 0.546, "median_distance_angstrom": 1.977}, "Zr": {"number": 0.702, "median_distance_angstrom": 2.114}}, "Ta": {"O": {"number": 5.639, "median_distance_angstrom": 1.977}}, "Zr": {"O": {"number": 6.214, "median_distance_angstrom": 2.114}}}, "notes_on_the_results": {"remarks": ["Cell 1 gave no response to a field. Its Born charges missed their sum rule by over 0.1 e an atom, as a stalled run's can, and it is left out.", "Cell 2 gave no response to a field. Its Born charges missed their sum rule by over 0.1 e an atom, as a stalled run's can, and it is left out.", "Cell 3 gave no response to a field. The electrons didn't reach self-consistency.", "Cell 4 gave no response to a field. Its Born charges missed their sum rule by over 0.1 e an atom, as a stalled run's can, and it is left out.", "HSE06's highest filled and lowest empty levels at Γ, which may be a defect's, lie 3.57, 3.86, 3.74, 3.52 eV apart in the cells. It puts the six levels on each side of the gap 0.75 eV further apart, on average, than r²SCAN does."]}, "run_times": ["melt and quench on the learned potential PET-MAD-S 1.6 (with VASP's single points, to correct its pressure), 6 runs (97 atoms): 6,474 to 9,717 s each on 4 vCPUs (AMD EPYC).", "r²SCAN+rVV10 relaxation in VASP, 6 runs (97 atoms): 416 to 3,097 s each on 16 vCPUs (AMD EPYC, Intel Xeon).", "r²SCAN response to a field in VASP, 3 runs (97 atoms): 1,937 to 8,242 s each on 16 vCPUs (AMD EPYC).", "r²SCAN response to a field in VASP (again, by damped steps, as the Born charges had missed their sum rule), 2 runs (97 atoms): 3,570 to 5,684 s each on 16 vCPUs (AMD EPYC).", "r²SCAN+rVV10 elastic constants in VASP, 6 runs (97 atoms): 880 to 1,597 s each on 16 vCPUs (AMD EPYC).", "HSE06 levels in VASP, 4 runs (97 atoms): 294 to 381 s each on 16 vCPUs (AMD EPYC).", "r²SCAN optical spectrum in VASP, 4 runs (97 atoms): 549 to 1,015 s each on 16 vCPUs (AMD EPYC).", "r²SCAN response to a field in VASP (again, by damped steps, as the Born charges had missed their sum rule), with no result: 6,124 s on 16 vCPUs (AMD EPYC).", "r²SCAN response to a field in VASP, with no result: 9,986 s on 16 vCPUs (AMD EPYC)."]}